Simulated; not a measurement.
{"formula": "CsSmSiS4", "space_group": "P2_12_12_1", "property": "point defect", "of": {"defect": "Tb on Sm's site"}, "method": {"name": "HSE06 supercell at one k-point, with the atoms held where r²SCAN+rVV10 left them after a search in PBEsol, and corrected for its size, with the 4f electrons of Tb held in the core, as many as Tb³⁺ has", "program": "VASP 6.6.1, with our DFT code for the band gap and the permittivities, and pydefect 0.10.1 for the correction", "known_error": "This sort of defect wasn't checked systematically, but donors' levels deeper than 0.1 eV were 0.3 eV from measured ones on average, and anion vacancies' 0.5 eV; any level at which the 4f shell of Tb gains or loses an electron is missing, and so is any charge that needs one."}, "notes": ["Charges from +2 to −2 were calculated, in a supercell of 112 atoms whose images lie 13.4 Å apart. There, at one mean-value k-point, away from Γ, VASP relaxed 17 defect structures with PBEsol, and then, with r²SCAN+rVV10, the best at each charge that the defect held. A relaxation stops, often at its first step in the second functional, once it is predicted to gain under 4 meV more in the first or 8 meV in the second, and that gain is counted. One that runs out of steps may have up to 50 meV left. The size correction (after Kumagai and Oba) uses a static permittivity of 6.3 to 11.0 by axis.", "An electron that might trap itself beside it wasn't sought.", "The remaining notes are on the crystal's structure and ground state.", "Sm is calculated as trivalent, with its 4f electrons held in the core, so their moment and levels are left out. Its PAW file is pslibrary's, regenerated with an added f projector that was set by agreement with VASP.", "Sm's empty 4f level may really lie below the conduction band, and narrow the gap.", "The gap in r²SCAN+rVV10 is usually too narrow, unless a real 4f level lies inside it."], "caution": "Some of these results are doubtful; see the notes after them.", "structure": {"cell": {"a": 6.378, "b": 6.708, "c": 17.629}, "sites": [["Cs", "4a", -0.0032, 0.0098, 0.0325], ["Sm", "4a", 0.2069, 0.5164, 0.728], ["Si", "4a", 0.2109, 0.0182, 0.3353], ["S", "4a", 0.0517, 0.5147, 0.0933], ["S", "4a", 0.0698, 0.7489, 0.8564], ["S", "4a", 0.1061, 0.246, 0.8482], ["S", "4a", 0.1181, 0.0651, 0.221]], "relaxed_in": "r²SCAN+rVV10", "starting_structure": "a measured one from the Crystallography Open Database"}, "values": {"stable_charges": null, "transition_levels": null}, "ground_state": {"method": "r²SCAN+rVV10", "program": "our DFT code", "energy_above_hull_meV_per_atom": 0, "magnetic_order_without_4f_moments": "none"}, "notes_on_the_results": {"notes": ["VASP then ran HSE06 on two of the defect's structures and on the perfect cell, with the atoms held. Those are the states that were stable in r²SCAN or might become so, and the hybrid hasn't tested any other charge. The valence-band top is the perfect cell's highest level, moved by r²SCAN's step from its k-point to the true top, and the gap of 3.8 eV is HSE06's by our DFT code. The 4f electrons of Sm are held in the core, so any band edge, level or trapping that they would bring is left out.", "Its levels in HSE06 aren't settled, since the study in r²SCAN, with self-interaction taken out, traps a hole on it, and the hybrid binds it less than that study does, and by under 0.6 eV if at all, on a structure from that study.", "Counting from the valence-band top, the study from r²SCAN+rVV10's energies, in the same gap, has (+1/0) at 0.39 eV. That study's energy at a charge of +1 isn't plain r²SCAN's, whose self-interaction tends to spread a carrier. The trapped hole's energy is taken from its orbital, as calculated in the same structure without that carrier. Not all of that study's levels are settled.", "These further numbers aren't settled. By HSE06's own states, at +1 and 0, (+1/0) lies 0.08 eV above the valence-band top."]}, "run_times": {"this_property": ["Our DFT code, r²SCAN single point, 2 runs (28 atoms): 24 s (12 k-points) and 89 s (60 k-points) on 4 vCPUs (Intel Xeon).", "Our DFT code, r²SCAN single point with band energies, 3 runs (28 atoms): from 26 s (12 k-points, bands at 13 k-points) to 70 s (36 k-points, bands at 4 k-points) on 4 vCPUs, summing to 2.3 min.", "Our DFT code, HSE06 single point with band energies (28 atoms, 8 k-points, bands at 2 k-points): 3.4 min on 32 vCPUs (Intel Xeon).", "Our DFT code, r²SCAN DFPT Γ-point phonons, permittivity and Born charges with their ground state (28 atoms, 12 k-points, 72-point k-mesh for the field's response in a reduced basis): 9.1 min on 16 vCPUs (AMD EPYC).", "pydefect, finite-size charge corrections, 22 runs: 2 to 7 s each on 4 vCPUs, summing to 73 s.", "Its runs, timed or not, include those on the perfect crystal, and the semilocal search for the defect's structures."]}}